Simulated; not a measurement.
{"formula": "Mn3Ir", "space_group": "P2_1/m", "property": "Bader charges", "method": {"name": "r²SCAN, with Bader's analysis of the density", "program": "our DFT code", "known_error": "In our tests on over 100 crystals, our DFT code's and VASP's mean charges of an element differed by 0.01 e in the median, and by about 0.3 e at most, in perchlorates, where our DFT code's match a calculation with all the electrons."}, "notes": ["Sites are numbered by element in the order of the structure's list, and are given only where an element's atoms differ by 0.05 e or more.", "A Bader charge is not an oxidation state: in a salt it's usually smaller, and in an alloy it also counts how the atoms share the space.", "Our own script averages the atoms' charges, and gives any maximum of the density on a bond between two like atoms of a non-metal or metalloid to those atoms.", "Electrons between the atoms, as in an electride, count as an atom's unless the density has a maximum there.", "The values leave out spin–orbit coupling.", "The remaining notes are on the crystal's structure and ground state.", "A non-collinear magnetic order, of which none was calculated, may be lower.", "r²SCAN can give a metal moments that are too large, or that the real one lacks, and can choose the wrong order.", "r²SCAN's large moments on Mn made several metals' volumes over 5% too large in our tests."], "structure": {"cell": {"a": 4.725, "b": 13.233, "c": 5.365, "beta": 91.33}, "sites": [["Mn", "2e", 0.0059, 0.25, 0.025], ["Mn", "2e", 0.0267, 0.25, 0.5298], ["Mn", "2e", 0.5352, 0.25, 0.769], ["Mn", "4f", 0.1605, 0.5848, 0.7384], ["Mn", "4f", 0.334, 0.0814, 0.5092], ["Mn", "4f", 0.3502, 0.0872, 0.0069], ["Ir", "2e", 0.5123, 0.25, 0.2776], ["Ir", "4f", 0.1565, 0.5809, 0.2364]], "relaxed_in": "r²SCAN", "starting_structure": "a calculated one from the Alexandria database"}, "values": {"mean_charges_e": {"Mn": 0.53, "Ir": -1.59}, "charges_of_unlike_sites_e": {"Mn1": 0.5, "Mn2": 0.52, "Mn3": 0.56, "Mn4": 0.56, "Mn5": 0.5, "Mn6": 0.53}, "mean_basin_volumes_Å3": {"Mn": 11.6, "Ir": 21.2}}, "ground_state": {"method": "r²SCAN", "program": "our DFT code", "energy_above_hull_meV_per_atom": 15, "magnetic_order": "antiferromagnetic"}, "notes_on_the_results": {"notes": ["The remaining notes are on the crystal's structure and ground state.", "The crystal's relaxation began in space group Pmmn with 24 atoms in the primitive cell, and didn't keep that symmetry.", "The crystal lies 15 meV per atom above another structure of this formula, one built by analogy with a form of Re₃Ir, in space group Pm-3m."]}, "run_times": {"this_property": ["Our DFT code, r²SCAN single point with Bader charges (48 atoms, 144 k-points, spin-polarised): 9.1 min on 16 vCPUs (AMD EPYC)."]}}